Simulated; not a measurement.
{"formula": "BaSc4Zn5", "space_group": "P4/mmm", "property": "electric field gradients and quadrupole couplings", "method": {"name": "r²SCAN", "program": "dft", "known_error": "In our tests on 74 crystals, 83 quadrupole couplings of various elements lay typically 10% from the measured ones, and within 25% four times in five, though small ones can be far off."}, "notes": ["The gradients are for atoms at rest. Vzz is the tensor's principal value of largest size. A coupling is the size of eQVzz/h, for the isotope's tabulated quadrupole moment Q (Stone, IAEA, INDC(NDS)-0833, 2021). A site's number counts its element's sites in the structure's order."], "caution": "Some of these results are doubtful; see the notes after them.", "values": {"sites": {"Ba": {"Vzz_1e21_V_per_m2": -24.1, "asymmetry": 0.0, "isotope": "137Ba", "quadrupole_coupling_size_MHz": 137, "highest_NQR_line_MHz": 68.7}, "Sc1": {"Vzz_1e21_V_per_m2": 1.38, "asymmetry": 0.0, "Vzz_axis": "along c", "isotope": "45Sc", "quadrupole_coupling_size_MHz": 7.33, "highest_NQR_line_MHz": 1.57}, "Sc2": {"Vzz_1e21_V_per_m2": 0.02}, "Zn1": {"Vzz_1e21_V_per_m2": 0.37, "asymmetry": 0.0, "isotope": "67Zn", "quadrupole_coupling_size_MHz": 1.09, "highest_NQR_line_MHz": 0.326}, "Zn2": {"Vzz_1e21_V_per_m2": -0.57, "asymmetry": 0.0, "isotope": "67Zn", "quadrupole_coupling_size_MHz": 1.69, "highest_NQR_line_MHz": 0.506}, "Zn3": {"Vzz_1e21_V_per_m2": -0.3, "asymmetry": 0.0, "isotope": "67Zn", "quadrupole_coupling_size_MHz": 0.878, "highest_NQR_line_MHz": 0.263}}}, "structure": {"cell": {"a": 3.42, "c": 17.635}, "sites": [["Ba", "1a", 0, 0, 0], ["Sc", "2g", 0, 0, 0.2234], ["Sc", "2g", 0, 0, 0.408], ["Zn", "1d", 0.5, 0.5, 0.5], ["Zn", "2h", 0.5, 0.5, 0.1407], ["Zn", "2h", 0.5, 0.5, 0.3149]], "relaxed_in": "r²SCAN", "starting_structure": "a guess, made by putting other elements into a structure that a learned potential had relaxed, and scaling its cell"}, "ground_state": {"method": "r²SCAN", "program": "dft", "energy_above_hull_meV_per_atom": 55, "magnetic_order": "none"}, "notes_on_the_results": {"notes": ["At Ba, Zn1, Zn2 and Zn3, a coarser mesh of k-points may change the gradient by up to a quarter, or by 0.04 × 10²¹ V/m² where it is small.", "At Sc2 the asymmetry comes out as 0.00, with Vzz along c (towards a neighbouring Sc), and 45Sc's coupling and highest NQR line as 0.101 and 0.022 MHz. Only Vzz is given as a value, and it shows only that the gradient is near zero, since in a metal so small a one may be mostly the k-mesh's noise."]}, "run_times": {"this_property": ["r²SCAN single point with electric field gradients (10 atoms, 1,944 k-points): 22 s on 16 vCPUs (AMD EPYC).", "r²SCAN single point with electric field gradients (10 atoms, 900 k-points): 44 s on 4 vCPUs (AMD EPYC).", "Together these used 8.8 vCPU-minutes."]}}